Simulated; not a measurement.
{"formula": "La2PtP2", "space_group": "P6_3/mmc", "property": "band gap", "method": {"name": "HSE06, without phonons or spin–orbit coupling, but for the values that name the coupling", "program": "dft", "known_error": "In our tests HSE06 closed several narrow gaps, of up to 0.3 eV, and an optical one of 0.75 eV. A zero can also be false where the real crystal has a lower symmetry."}, "structure": {"cell": {"a": 4.24, "c": 15.309}, "sites": [["La", "4f", "1/3", "2/3", 0.6159], ["Pt", "2b", 0, 0, 0.25], ["P", "2a", 0, 0, 0], ["P", "2c", "1/3", "2/3", 0.25]], "relaxed_in": "r²SCAN", "starting_structure": "a calculated one, made by putting other elements into a structure from the Materials Project or the Crystallography Open Database and relaxing it with the learned potential PET-OMat"}, "values": {"band_gap_eV": 0.0, "band_gap_with_spin_orbit_eV": 0.0}, "ground_state": {"method": "r²SCAN", "program": "dft", "energy_above_hull_meV_per_atom": 7, "band_gap_eV": 0.0, "band_gap_with_spin_orbit_eV": 0.0, "magnetic_order": "none"}, "notes_on_the_results": {"notes": ["When HSE06 is made self-consistent with spin–orbit coupling, there is still no gap."]}, "run_times": {"this_property": ["HSE06 single point with band energies (10 atoms, 98 k-points, bands at 2 k-points): 35 s on 16 vCPUs (AMD EPYC).", "r²SCAN+SOC single point with band energies (10 atoms, 192 k-points, with a search for the band edges over many further k-points): 13 s on 16 vCPUs (AMD EPYC).", "HSE06+SOC single point with band energies (10 atoms, 98 k-points, bands at 2 k-points): 2.0 min on 32 vCPUs (AMD EPYC).", "Together these used 78 vCPU-minutes."]}}